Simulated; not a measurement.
{"formula": "BaMg2Ti2O7", "space_group": "Imm2", "property": "surface energy and band edges", "of": {"face": "(1 1 0)", "terminations": ["half a plane of O, with Ba at 0.47 Å beneath it as cut", "half a plane of O, with MgO at 0.54 Å beneath it as cut"]}, "method": {"name": "r²SCAN on a slab, with HSE06 for the band edges that are marked so", "program": "dft", "known_error": "In our tests on ten faces, ionisation energies were on average 0.4 eV off in HSE06 and 0.8 in r²SCAN, and up to 1.1 and 1.7 too low (MgO), and seven faces' affinities 0.3 and 0.4 eV off on average, and up to 0.9 and 1.2; the surface energy is untested."}, "notes": ["The cut leaves half of one plane on each side, and a face that ends in a whole plane can have very different values.", "The cut breaks 14.1 Ba–O (2.79 to 2.97 Å), 7.0 Mg–O (2.02 to 2.16 Å) and 5.6 Ti–O (2.01 Å) bonds per nm², for the two new faces together.", "The slab's two sides differ, so its energy and stress are their means, and any pair of numbers is in the order of the terminations.", "The slab is bare and stoichiometric. A learned potential (PET-OMat) chose its cut and starting positions, from which r²SCAN relaxed it, with its middle held. A reconstruction may have been missed.", "The remaining notes are on the crystal's structure and ground state.", "The gap in r²SCAN is typically 20 to 30% too narrow, by our tests."], "structure": {"cell": {"a": 3.991, "b": 16.661, "c": 4.143}, "sites": [["Ba", "2a", 0, 0, 0], ["Mg", "4d", 0, 0.25, 0.4732], ["Ti", "4d", 0, 0.3839, 0.0185], ["O", "2b", 0, 0.5, 0.9703], ["O", "4d", 0, 0.1206, 0.473], ["O", "4d", 0, 0.2671, 0.9686], ["O", "4d", 0, 0.3793, 0.4537]], "relaxed_in": "r²SCAN", "starting_structure": "a calculated one from the Alexandria database", "slab": {"atoms": 120, "thickness_A": 19.4, "surface_cell": {"a": 8.29, "b": 8.81, "gamma": 103.6}}}, "values": {"mean_surface_energy_J_per_m2": 1.05, "ionisation_energy_eV": [4.06, 6.37], "electron_affinity_eV": [1.37, 3.68], "ionisation_energy_hse06_eV": [4.77, 7.07], "electron_affinity_hse06_eV": [0.93, 3.23], "mean_tensile_surface_stress_averaged_over_directions_N_per_m": 2.2, "outer_atoms_move_out_from_slab_middle_A": [{"O": 0.03}, {"O": 0.13}]}, "ground_state": {"method": "r²SCAN", "program": "dft", "energy_above_hull_meV_per_atom": 28, "magnetic_order": "none"}, "notes_on_the_results": {"notes": ["Another cut of this face gives 1.0 J/m², as the mean of its two sides."]}, "run_times": {"this_property": ["The learned potential PET-OMat, first guess at the structure, which DFT may not use (12 atoms): 13 s on 4 vCPUs (AMD EPYC).", "The learned potential PET-OMat, screening and relaxations of candidate slabs, 4 runs (at most 128 atoms): from 79 s (1 face) to 9.5 min (14 faces) on 16 vCPUs, summing to 14 min.", "r²SCAN relaxation in a fixed cell, 12 runs (cell with vacuum): from 10 s (24 atoms, 20 k-points, 6 steps) to 66 s (72 atoms, 4 k-points, 6 steps) on 16 vCPUs, summing to 6.0 min.", "r²SCAN single point, 17 runs (cell with vacuum): from 11 s (36 atoms, 30 k-points) to 2.9 min (120 atoms, 9 k-points) on 16 vCPUs, summing to 14 min.", "r²SCAN single point, 11 runs: from 9 s (24 atoms, 12 k-points, cell with vacuum) to 66 s (48 atoms, 8 k-points, cell with vacuum) on 4 vCPUs, summing to 6.3 min.", "r²SCAN single point with band energies, 6 runs (cell with vacuum): from 30 s (36 atoms, 30 k-points, bands at 39 k-points) to 6.6 min (120 atoms, 9 k-points, bands at 20 k-points) on 16 vCPUs, summing to 17 min.", "r²SCAN single point with band energies (12 atoms, 64 k-points, bands at 1 k-point): 12 s on 4 vCPUs (Intel Xeon).", "HSE06 single point with band energies (12 atoms, 64 k-points, bands at 2 k-points): 11 s on 16 vCPUs (AMD EPYC).", "HSE06 single point, 6 runs (cell with vacuum): from 16 s (24 atoms, 12 k-points) to 3.5 min (72 atoms, 4 k-points) on 16 vCPUs, summing to 8.6 min.", "Together these used 16 vCPU-hours.", "These runs were for 7 cuts of its faces together."]}}